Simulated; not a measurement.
{"formula": "SmNiSb2", "space_group": "P4/nmm", "property": "Bader charges", "method": {"name": "r²SCAN, with Bader's analysis of the density", "program": "our DFT code", "known_error": "In our tests on ten compounds of lanthanides with 4f in the core, our DFT code's charge on the lanthanide was 0.03 to 0.08 e higher than VASP's, and no other element's differed by more."}, "notes": ["A Bader charge is not an oxidation state: in a salt it's usually smaller, and in an alloy it also counts how the atoms share the space.", "Our own script averages the atoms' charges, and gives any maximum of the density on a bond between two like atoms of a non-metal or metalloid to those atoms.", "Electrons between the atoms, as in an electride, count as an atom's unless the density has a maximum there.", "The values leave out spin–orbit coupling.", "The remaining notes are on the crystal's structure and ground state.", "Sm is calculated as trivalent, with its 4f electrons held in the core, so their moment and levels are left out. Its PAW file is pslibrary's, regenerated with an added f projector that was set by agreement with VASP.", "The ground state's values with spin–orbit coupling are our DFT code's without it, plus the changes that VASP finds in r²SCAN, since our DFT code can't add it with our PAW files that hold 4f electrons in the core."], "values": {"mean_charges_e": {"Sm": 1.55, "Ni": -0.35, "Sb": -0.6}, "mean_basin_volumes_Å3": {"Sm": 19.2, "Ni": 14.4, "Sb": 29.1}}, "structure": {"origin_choice": 2, "cell": {"a": 4.363, "c": 9.65}, "sites": [["Sm", "2c", 0.25, 0.25, 0.2415], ["Ni", "2a", 0.75, 0.25, 0], ["Sb", "2b", 0.75, 0.25, 0.5], ["Sb", "2c", 0.25, 0.25, 0.8675]], "relaxed_in": "r²SCAN", "starting_structure": "a calculated one from the Materials Project"}, "ground_state": {"method": "r²SCAN", "program": "our DFT code", "energy_above_hull_meV_per_atom": 48, "magnetic_order_without_4f_moments": "none"}, "run_times": {"this_property": ["Our DFT code, r²SCAN single point with Bader charges (8 atoms, 486 k-points): 25 s on 4 vCPUs (AMD EPYC)."]}}